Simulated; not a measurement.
{"film": "amorphous InGaZnO₄ of low density (4.75 g/cm³)", "defect": "one N in place of an O", "series": "N atoms in place of O in amorphous InGaZnO₄ of low density (4.75 g/cm³), from site to site", "method": "Plane-wave PAW DFT in our DFT code, at the one k-point (¼, ¼, ¼) and at the film's own fixed lattice. r²SCAN found the structures, with the middle of a smooth cutoff at 330 eV in the searches and then at 540 eV. HSE06, DD-PBE0 and HISS are single points at those structures, at 510 eV. DD-PBE0 has 1/ε∞ = 0.337 of exact exchange, by the film's calculated ε∞, and HISS is a double range-separated hybrid. An even number of electrons was relaxed without spin, and then tested for a lower magnetic state in r²SCAN, but not in the hybrids. \"HSE06, relaxed\" is no single point, but has each structure converged again in HSE06. At each charge DFT relaxed starting structures about the site. Where a first round of those gave a form of the wanted sort, with an even number of electrons, a learned potential proposed more. The lowest form of that sort was taken, which needn't be the lowest in the cell. Where hops were searched, it then settled, step by step, into any lower minimum that it reaches with its charge kept, either over less than 0.2 eV or, if that minimum is no hop away, by a way no higher than its lowest hop. The film wasn't annealed about it. At −1 it's the ion N³⁻ at the chosen O's site, or within 2.5 Å of it. At 0 that N has one hole, and at +1 it's bonded to a neighbouring O, wherever the two then lie. A lone N with two holes, or one that is bonded to several O, wasn't searched. A single hole counts as trapped if two atoms have at least 0.45 of its spin in r²SCAN, by Hirshfeld's moments. r²SCAN tends to spread a hole, and to distort the film too little about it. It may find none where a hybrid would, and the hybrids' single points may bind one too weakly. That, or a missed form, would make the correlation energy U too low. A formation energy has the Fermi level at the same method's conduction edge, counts N from ½N₂ and O from ½O₂ at rest, and has Kumagai and Oba's correction for a charge's images. A level (q/q′) is the Fermi level at which those charges' lowest forms tie. Unless they say otherwise, levels are counted from the same method's conduction edge in the perfect cell, with its atoms at rest, so a positive one is in the band. The valence edge is that cell's highest filled level, and a level under it means that the holes would rather be in the band. Two charges' forms may lie at different places, and what is calculated from both then includes the energy of that move. The edges are from a 2×2×2 mesh through Γ. Electrons that spread over more than a quarter of the atoms are the band's, and give no value. Atoms' charges and spins, lengths and harmonic wavenumbers are r²SCAN's, the last with all but the defect's own atoms held. A free energy adds the ideal gases, those atoms' modes and an O₂'s spin states, less the chosen O's three modes for each O of the film that those atoms include or replace, and no other change in the film's vibrations or edges. To see whether the glass itself had relaxed, each of r²SCAN's forms was undone and relaxed, which can miss a gain. A form one hop away wasn't, and may include one. It's the end of a hop that was recorded, and others may end lower. In, Ga and Zn count as bonded to O, F or N within 2.65, 2.35 and 2.5 Å, and to Cl within 0.35 more. Two anions are bonded within 2.1 Å, or 2.3 with Cl. A metal's count of O leaves out an added O₂. Its bond to O is broken or made if it passes that length by 0.15 Å on both sides. Coordinates are in Å from the middle of the defect's anions, or from the O that has most of a lone hole, as are a form's distances to the chosen site and to other forms. The film's change leaves out any atom that is added or taken out, with its bonds.", "film's_making": "The film is modelled by 8 cubic, periodic and stoichiometric cells of 168 atoms, with no surface and no hydrogen of their own. A learned potential cooled each from a melt, at 10 K/ps from 1,900 to 700 K, in a swollen box that it then released, which left it less dense, with wider voids. r²SCAN relaxed the cells to zero pressure, though a cube keeps a shear stress of about 1 GPa, and aged them: it put a vacancy (neutral, and +2) or a proton at each O, or a hydride beside each metal atom, relaxed, undid that and relaxed again, and kept any form that was over 0.04 eV lower with no O–O or metal–metal bond. A wider search can still find lower ones. A sputtered or ALD film isn't made so, and its structure may differ.", "known_errors": "At 30 sites of ten such defects in three compositions, r²SCAN's search was repeated with up to twice the starts and other random shakes. Of their 55 forms, 51 kept their energy within 0.05 eV. The other four differed by 0.3 to 0.5 eV (20 to 35% of r²SCAN's mean gap), two each way, so a search can miss a lower form. In cells four times as large, relaxed again in r²SCAN at the lower cutoff and with no new search, 55 formation energies moved by 0.13 eV, and 39 levels by 0.12 (root mean squares; both about 9% of that gap). Those of charged added O, of two holes and of two trapped electrons moved by up to 0.5. At the same structures, 16 r²SCAN levels differed in VASP by 0.04 eV, and 47 formation energies by 0.08 (root mean squares; 3 and 6% of that gap). From each method's conduction edge, 27 two-electron levels of added O, and of N, F or Cl in an O's place, lay on average 0.60 eV higher in r²SCAN than in the RPA with G₀W₀'s edge, and 0.42 higher in HSE06 (20 and 14% of G₀W₀'s gap). DD-PBE0's and HISS's differed from the RPA's by 2 and 4% of it (root mean squares).", "lab_check": "No energy or level of this defect in an amorphous film was compared with a measurement, so those and their trends with composition are unchecked. In crystals, the enthalpies of making Zn₃N₂, GaN and InN from their metals' oxides and N₂, with O₂ given off, were compared with measured ones, at 298 K and with r²SCAN's harmonic modes. HSE06's were 8% too low (0.39 eV for each N; a root mean square), which misses our bar of 0.2 eV, DD-PBE0's 8%, r²SCAN's 6% and HISS's 3%. HSE06's changes between metals were off by 22% of the measured changes, within our bar of 50%. In crystalline ZnO, the (0/−1) level's depth under the conduction edge was compared with a measured optical threshold. HSE06's was 45% too shallow (0.95 eV), which misses our bar of 0.3 eV, r²SCAN's 72%, DD-PBE0's 30% and HISS's 27%, though a threshold can overstate a level's depth. There HSE06 puts most of the neutral form's hole on N, as is observed. The level's change between oxides is unchecked. HSE06's gap of amorphous InGaZnO₄ is 21% under measured ones, and DD-PBE0's and HISS's are 8 to 9% over.", "cell": {"atoms": "In24 Ga24 Zn24 O96", "side_Å": 13.77, "film's_density_g/cm³": 4.75}, "site": "cell 5, site 161 (In2Ga), an O that was chosen at random, apart from its cell's others", "that_O_in_the_perfect_film": {"its_metals_(and_how_many_O_each_has)": "Ga at 1.82 Å (4 O), In at 2.07 Å (5 O), In at 2.17 Å (5 O)", "Bader_charge_e": -1.3, "electron's_potential_energy_over_the_mean_at_O_eV": 0.21, "atoms_within_3.5_Å_of_it_xyz": "O 0.00 0.00 0.00; Ga 0.58 -0.29 -1.70; In -1.88 -0.71 0.51; In 0.95 0.06 1.96; O -1.11 -0.36 2.43; O -0.65 0.68 -2.67; O 0.33 -2.10 -2.08; O 2.28 0.39 -1.90; O 2.22 1.57 1.36; O 2.19 -1.58 1.45; O -0.93 -2.88 0.72; O -2.99 0.73 -0.52; Ga -2.11 1.58 -1.92"}, "cell's_gap_eV": {"r²SCAN": 1.6, "HSE06": 2.72, "DD-PBE0": 4.27, "HISS": 3.61, "HSE06, relaxed": 2.77}, "calculated_static_permittivity_in_the_correction": 8.0, "charges": [{"charge": "+1", "starting_structures": "31, of which 1 shared their charge with a band, or had no bond to hold it", "it_is": "N bonded to an O", "bonds": ["O–N at 1.454 Å"], "its_anions": [{"atom": "O", "its_metals_(and_how_many_O_each_has)": "Ga at 1.85 Å (4 O)", "Bader_charge_e": -0.81}, {"atom": "N", "its_metals_(and_how_many_O_each_has)": "Ga at 1.90 Å (3 O), In at 2.13 Å (4 O), In at 2.34 Å (4 O)", "Bader_charge_e": -0.87}], "from_the_chosen_site_Å": 0.94, "film's_change": {"furthest_move": "O by 1.72 Å", "move_over_0.5_Å": "5 O, 1 Ga and 1 In", "bonds_broken": "2 In–O and 1 Ga–O", "bonds_made": "1 In–O and 1 Ga–O"}, "atoms_within_3.5_Å_xyz": "O -0.09 0.59 -0.42; N 0.09 -0.59 0.42; Ga 1.46 -1.62 -0.40; Ga -1.83 1.01 -0.88; In -1.77 -1.35 1.14; In 1.04 -0.43 2.55; O -2.92 0.23 0.42; O 2.71 -0.51 -1.17; O 2.43 0.96 2.00; O -0.95 -1.02 3.06; O 2.25 -2.16 1.45; O -2.49 0.13 -2.39; O 0.91 -3.09 -1.33", "its_own_atoms'_wavenumbers_cm⁻¹": [894, 706, 540, 406, 320, 158], "highest_filled_Kohn–Sham_level,_where_it's_over_the_valence_edge_and_lies_at_the_defect,_from_the_conduction_edge_eV": {"r²SCAN": -1.07, "HSE06": -2.02, "DD-PBE0": -3.49, "HISS": -2.81, "HSE06, relaxed": -2.03}, "formation_energy_eV": {"r²SCAN": 6.18, "HSE06": 6.35, "DD-PBE0": 7.17, "HISS": 7.11, "HSE06, relaxed": 6.37}, "of_which_the_images'_correction_in_r²SCAN_eV": 0.13, "to_add_for_a_free_energy_eV": {"against": "1 bar of N₂ and 0.2 bar of O₂"}}, {"charge": "0", "starting_structures": "6, of which 2 shared their charge with a band, or had no bond to hold it", "its_anions": [{"atom": "N", "its_metals_(and_how_many_O_each_has)": "Ga at 1.88 Å (3 O), In at 2.12 Å (4 O), In at 2.20 Å (4 O)", "Bader_charge_e": -1.12, "spin": 0.83}], "atoms_with_at_least_0.1_of_the_hole's_spin": [{"atom": "N", "its_metals_(and_how_many_O_each_has)": "Ga at 1.88 Å (3 O), In at 2.12 Å (4 O), In at 2.20 Å (4 O)", "Bader_charge_e": -1.12, "spin": 0.83, "is_the_defect's_own_atom": true}], "from_the_chosen_site_Å": 0.1, "film's_change": {"furthest_move": "In by 0.10 Å"}, "atoms_within_3.5_Å_xyz": "N 0.00 0.00 0.00; Ga 0.57 -0.22 -1.78; In -1.97 -0.55 0.53; In 0.92 0.16 1.99; O -1.18 -0.25 2.47; O -0.69 0.78 -2.69; O 0.34 -2.04 -2.14; O 2.16 -1.50 1.47; O 2.26 0.49 -1.96; O -0.93 -2.81 0.73; O 2.18 1.68 1.35; O -3.06 0.90 -0.52; Ga -2.16 1.69 -1.95", "formation_energy_eV": {"r²SCAN": 4.66, "HSE06": 4.69, "DD-PBE0": 4.69, "HISS": 4.76, "HSE06, relaxed": 4.68}}, {"charge": "−1", "starting_structures": "23", "it_is": "a nitride ion", "its_anions": [{"atom": "N", "its_metals_(and_how_many_O_each_has)": "Ga at 1.82 Å (3 O), In at 2.05 Å (4 O), In at 2.11 Å (4 O)", "Bader_charge_e": -1.53}], "from_the_chosen_site_Å": 0.24, "film's_change": {"furthest_move": "O by 0.16 Å"}, "atoms_within_3.5_Å_xyz": "N 0.00 0.00 0.00; Ga 0.63 -0.49 -1.64; In -1.82 -0.79 0.52; In 0.98 -0.12 1.87; O -1.10 -0.56 2.51; O -0.54 0.47 -2.75; Ga -1.96 1.35 -1.90; O 2.35 1.39 1.37; O 2.36 0.17 -1.93; O -3.00 0.63 -0.53; O 0.45 -2.32 -2.10; O 2.30 -1.80 1.49; O -0.77 -3.21 0.76", "its_own_atoms'_wavenumbers_cm⁻¹": [792, 583, 275], "highest_filled_Kohn–Sham_level,_where_it's_over_the_valence_edge_and_lies_at_the_defect,_from_the_conduction_edge_eV": {"r²SCAN": -0.32, "HSE06": -1.14, "DD-PBE0": -2.54, "HISS": -1.81, "HSE06, relaxed": -1.16}, "formation_energy_eV": {"r²SCAN": 4.49, "HSE06": 4.27, "DD-PBE0": 3.75, "HISS": 4.2, "HSE06, relaxed": 4.22}, "of_which_the_images'_correction_in_r²SCAN_eV": 0.17, "to_add_for_a_free_energy_eV": {"against": "1 bar of N₂ and 0.2 bar of O₂", "100 °C": -0.06}}], "between_the_charges'_forms_in_r²SCAN_Å": {"+1 and 0": 1.0, "+1 and −1": 0.8, "0 and −1": 0.3}, "levels_from_the_conduction_edge_eV": {"(+1/−1)": {"r²SCAN": -0.84, "HSE06": -1.04, "DD-PBE0": -1.71, "HISS": -1.45, "HSE06, relaxed": -1.07}, "(+1/0)": {"r²SCAN": -1.52, "HSE06": -1.66, "DD-PBE0": -2.48, "HISS": -2.35, "HSE06, relaxed": -1.69}, "(0/−1)": {"r²SCAN": -0.17, "HSE06": -0.42, "DD-PBE0": -0.94, "HISS": -0.55, "HSE06, relaxed": -0.45}}, "those_levels_over_the_valence_edge_eV": {"(+1/−1)": {"r²SCAN": 0.76, "HSE06": 1.67, "DD-PBE0": 2.56, "HISS": 2.16, "HSE06, relaxed": 1.69}, "(+1/0)": {"r²SCAN": 0.08, "HSE06": 1.06, "DD-PBE0": 1.79, "HISS": 1.26, "HSE06, relaxed": 1.08}, "(0/−1)": {"r²SCAN": 1.43, "HSE06": 2.29, "DD-PBE0": 3.33, "HISS": 3.06, "HSE06, relaxed": 2.31}}, "correlation_energy_U,_the_second_electron's_level_less_the_first's_eV": {"r²SCAN": 1.34, "HSE06": 1.24, "DD-PBE0": 1.54, "HISS": 1.8, "HSE06, relaxed": 1.24}, "stablest_of_these_charges_at_the_conduction_edge,_before_any_hop": {"r²SCAN": "−1", "HSE06": "−1", "DD-PBE0": "−1", "HISS": "−1", "HSE06, relaxed": "−1"}, "those_methods_agree_on_it": true, "formation_energy_of_this_site's_bare_vacancy,_before_any_settling_elsewhere,_by_charge_eV": {"+2": {"r²SCAN": 4.96, "HSE06": 5.31, "DD-PBE0": 6.78, "HISS": 6.46, "HSE06, relaxed": 5.39}, "0": {"r²SCAN": 3.59, "HSE06": 3.35, "DD-PBE0": 3.46, "HISS": 3.69, "HSE06, relaxed": 3.35}}, "energy_of_filling_it_from_½N₂,_with_electrons_at_the_conduction_edge_eV": {"from charge 0 to −1": {"r²SCAN": 0.9, "HSE06": 0.92, "DD-PBE0": 0.29, "HISS": 0.51, "HSE06, relaxed": 0.88}, "from charge +2 to −1": {"r²SCAN": -0.47, "HSE06": -1.04, "DD-PBE0": -3.03, "HISS": -2.26, "HSE06, relaxed": -1.16}}, "note_on_the_runs": "A run of rough relaxations has up to four, with the time of all and the steps of the longest.", "run_times": ["rough r²SCAN relaxations of a search, in our DFT code, 30 runs (168 atoms): 104 to 1,782 s each on 4 vCPUs (AMD EPYC, Intel Xeon).", "relaxations with a learned potential, and not DFT, 2 runs (168 atoms): 6 to 7 s each on one shared H100.", "r²SCAN relaxation and single point, in our DFT code, 4 runs (168 atoms): 280 to 319 s each on 8 vCPUs (AMD EPYC, Intel Xeon).", "single points in HSE06, DD-PBE0, HISS, with the search for lower states, in our DFT code, 3 runs (168 atoms): 47 to 94 s each on one H100.", "HSE06 relaxation and single point, in our DFT code, 3 runs (168 atoms): 26 to 62 s each on one H100.", "r²SCAN force constants by finite differences, in our DFT code, 3 runs (168 atoms): 208 to 589 s each on 8 vCPUs (AMD EPYC, Intel Xeon).", "the molecule N₂ in each method, with its modes, in our DFT code (2 atoms): 230 s on 8 vCPUs (AMD EPYC).", "the molecule O₂ in each method, in our DFT code (2 atoms): 75 s on one H200.", "rough r²SCAN relaxations of a search, in our DFT code (168 atoms): 52 s on 8 vCPUs (AMD EPYC).", "single points in HSE06, DD-PBE0, HISS, with the search for lower states, in our DFT code (168 atoms): 49 s on one H200.", "HSE06 relaxation and single point, in our DFT code (168 atoms): 31 s on one H200.", "single points in r²SCAN, HSE06, DD-PBE0, HISS, with the search for lower states, in our DFT code (168 atoms): 198 s on one H200.", "single points in HSE06, with the search for lower states, in our DFT code (168 atoms): 40 s on one H200."]}